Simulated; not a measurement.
{"formula": "La3MgO", "space_group": "Pm-3m", "property": "relaxed structure and formation energy", "method": {"name": "r²SCAN+rVV10", "program": "dft", "known_error": "On compounds with a large volume per atom in our tests, it missed measured formation enthalpies by 0.06 eV per atom and volumes by 1.7% on average. Its competing phases and elements may have used one too. Put on one zero, their energies agreed within 0.13 meV per atom in nine of ten, but about one magnetic run in fifty ended in another state."}, "notes": ["A learned potential took the relaxation's first steps, and DFT finished it. No distortion of lower symmetry was looked for, except any that an order of spins or orbitals brings, so the crystal may be unstable against one.", "The hull is built from a list of measured and predicted phases of these elements, in the same method. Most of those were relaxed by a learned potential and then loosely by DFT, which in a few left the potential's cell as it was.", "The states at the Fermi level are averaged over about 0.1 eV.", "The formation energy is relative to double hcp La, hcp Mg and O₂ molecules.", "Our list of phases has no other structure of this formula, so none was compared."], "values": {"formation_energy_eV_per_atom": -1.333, "energy_above_hull_meV_per_atom": 0, "cohesive_energy_eV_per_atom": 4.8, "band_gap_eV": 0.0, "states_at_fermi_level_per_eV_per_atom": 0.7, "unenhanced_sommerfeld_coefficient_mJ_per_K2_per_mol_of_atoms": 1.65, "density_g_per_cm3": 5.72, "volume_Å3_per_atom": 26.52, "magnetic_order": "none", "dimensions_of_bonding": 3, "is_polar": false, "nearest_neighbours_Å": {"La–O": 2.55, "La–Mg": 3.61}, "neighbours": {"La": "2 O at 2.55 Å (180° apart), 8 La at 3.61 Å and 4 Mg at 3.61 Å", "Mg": "12 La at 3.61 Å [cuboctahedron]", "O": "6 La at 2.55 Å [OLa₆ octahedron]"}, "lowest_mixture_of_other_formulas": [{"formula": "LaMg", "space_group": "Pm-3m", "share_of_atoms": 0.4, "formation_energy_eV_per_atom": -0.115, "structure_is_from": "the Materials Project"}, {"formula": "LaO", "space_group": "Fm-3m", "share_of_atoms": 0.4, "formation_energy_eV_per_atom": -3.13, "structure_is_from": "the Materials Project"}, {"formula": "La", "share_of_atoms": 0.2}], "energy_above_that_mixture_meV_per_atom": -35}, "structure": {"cell": {"a": 5.1}, "sites": [["La", "3c", 0, 0.5, 0.5], ["Mg", "1a", 0, 0, 0], ["O", "1b", 0.5, 0.5, 0.5]], "relaxed_in": "r²SCAN+rVV10", "before_relaxation": {"source": "a calculated one from the Alexandria database", "space_group": "Pm-3m", "cell": {"a": 5.122}, "sites": [["La", "3c", 0, 0.5, 0.5], ["Mg", "1a", 0, 0, 0], ["O", "1b", 0.5, 0.5, 0.5]]}}, "notes_on_the_results": {"notes": ["The relaxed crystal is itself among the listed phases, one from Alexandria.", "No lower state came from starting with parallel or opposed spins. The first, coarse run had moments, which died in the relaxation."]}, "run_times": {"relaxation_and_ground_state": ["The learned potential PET-MAD, first guess at the structure, which DFT may not use (5 atoms): 13 s on 4 vCPUs (AMD EPYC).", "r²SCAN+rVV10 single point, 10 runs: from 5 s (5 atoms, 256 k-points, spin-polarised, light settings) to 29 s (10 atoms, 128 k-points, spin-polarised, light settings) on 4 vCPUs, summing to 2.2 min.", "r²SCAN+rVV10 relaxation, 2 runs (5 atoms, 500 k-points, spin-polarised, 4 steps): 13 to 14 s each on 4 vCPUs (Intel Xeon 6975P-C).", "r²SCAN+rVV10 single point with band energies (5 atoms, 500 k-points, bands at 78 k-points): 10 s on 4 vCPUs (Intel Xeon Platinum 8488C).", "Together these used 12 vCPU-minutes."]}}